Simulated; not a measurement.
{"formula": "ZrTiPd", "space_group": "I4mm", "property": "electric field gradients and quadrupole couplings", "method": {"name": "r²SCAN", "program": "our DFT code", "known_error": "In our tests on 74 crystals, 83 quadrupole couplings of various elements lay typically 10% from the measured ones, and within 25% four times in five, though small ones can be far off."}, "notes": ["The gradients are for atoms at rest. Vzz is the tensor's principal value of largest size. A coupling is the size of eQVzz/h, for the isotope's tabulated quadrupole moment Q (Stone, IAEA, INDC(NDS)-0833, 2021).", "The gradient at Pd is what is left of large parts that cancel. In our repeats of gradients over 0.3 × 10²¹ V/m² that passed our other checks, our DFT code's and VASP's sizes differed by over a quarter at 3 of 36 sites of Pd and 12 of 55 of Pt."], "caution": "Some of these results are doubtful; see the notes after them.", "values": {"sites": {"Zr": {"Vzz_1e21_V_per_m2": 0.35, "asymmetry": 0.0, "isotope": "91Zr", "quadrupole_coupling_size_MHz": 1.48, "highest_NQR_line_MHz": 0.444}, "Ti": {"Vzz_1e21_V_per_m2": 1.49, "asymmetry": 0.0, "Vzz_axis": "along c", "isotope": "49Ti", "quadrupole_coupling_size_MHz": 8.88, "highest_NQR_line_MHz": 1.9}, "Pd": {"Vzz_1e21_V_per_m2": -7.05, "asymmetry": 0.0, "isotope": "105Pd", "quadrupole_coupling_size_MHz": 113, "highest_NQR_line_MHz": 33.8}}}, "structure": {"cell": {"a": 3.181, "c": 10.676}, "sites": [["Zr", "2a", 0, 0, 0], ["Ti", "2a", 0, 0, 0.3187], ["Pd", "2a", 0, 0, 0.6783]], "relaxed_in": "r²SCAN", "starting_structure": "a calculated one from the Alexandria database"}, "ground_state": {"method": "r²SCAN", "program": "our DFT code", "energy_above_hull_meV_per_atom": 24, "magnetic_order": "none"}, "notes_on_the_results": {"notes": ["At Zr and Pd, a coarser mesh of k-points may change the gradient by up to a quarter, or by 0.04 × 10²¹ V/m² where it is small."]}, "run_times": {"this_property": ["Our DFT code, r²SCAN single point with electric field gradients (3 atoms, 19,773 k-points): 22 s on 16 vCPUs (AMD EPYC).", "Our DFT code, r²SCAN single point with electric field gradients (3 atoms, 7,776 k-points): 34 s on 4 vCPUs (AMD EPYC).", "Together these used 8.1 vCPU-minutes."]}}